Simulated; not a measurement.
{"formula": "RbBiMo2O8", "space_group": "P2_1/c", "property": "refractive index and optical absorption", "method": {"name": "r²SCAN with spin–orbit coupling, by independent particles, with the shift that would give HSE06's gap without the coupling, and without excitons, local fields or phonons", "program": "dft", "known_error": "In our tests it missed 15 measured gaps of compounds of Tl, Pb or Bi by 0.4 eV on average, mostly too low, and eight refractive indices were 4% too high."}, "notes": ["Each transition is smeared by 0.1 eV, which limits how well an onset is placed.", "The onsets share the error of HSE06's gap. In our tests on 35 oxides of early transition metals to which it gave over 4 eV, HSE06's gap was always wider than the measured one, mostly an edge of absorption, by 1.0 eV on average.", "The remaining notes are on the crystal's structure and ground state.", "With spin–orbit coupling a gap in r²SCAN is usually too narrow, so it needn't be nearer the real one than the gap without."], "caution": "The crystal's structure or ground state is in some doubt; see the notes after the results.", "values": {"refractive_index_at_long_wavelengths": 2.15, "electronic_permittivity": 4.61, "refractive_index_at_589_nm": 2.23, "refractive_index_at_589_nm_by_polarisation": {"along b": 2.18, "at 7° from a": 2.25, "nearly perpendicular to the ab plane": 2.27}, "birefringence_at_long_wavelengths": 0.069, "birefringence_at_589_nm": 0.092, "abbe_number": 18, "onset_of_direct_absorption_at_1_per_μm_eV": 3.8, "onset_above_band_gap_eV": 0.0, "onset_of_direct_absorption_at_10_per_μm_eV": 3.84, "direct_absorption_at_589_nm_per_μm": 0, "efficiency_of_an_ideal_solar_cell_0.5_μm_thick_by_direct_absorption_percent": 0.3}, "structure": {"cell": {"a": 11.7, "b": 12.078, "c": 5.275, "beta": 92.16}, "sites": [["Rb", "4e", 0.1194, 0.1256, 0.4837], ["Bi", "4e", 0.3796, 0.6225, 0.993], ["Mo", "4e", 0.1577, 0.6462, 0.499], ["Mo", "4e", 0.3852, 0.1135, 0.9784], ["O", "4e", 0.0626, 0.7256, 0.6716], ["O", "4e", 0.0806, 0.5526, 0.3182], ["O", "4e", 0.2323, 0.5631, 0.7392], ["O", "4e", 0.2767, 0.195, 0.0852], ["O", "4e", 0.2765, 0.7094, 0.317], ["O", "4e", 0.3223, 0.0261, 0.7386], ["O", "4e", 0.4497, 0.0387, 0.2453], ["O", "4e", 0.4944, 0.1974, 0.8474]], "relaxed_in": "r²SCAN", "starting_structure": "a calculated one from the Materials Project"}, "ground_state": {"method": "r²SCAN", "program": "dft", "energy_above_hull_meV_per_atom": 0, "magnetic_order": "none"}, "notes_on_the_results": {"notes": ["Every transition is moved up by 0.79 eV, which without the coupling would make the least direct gap 4.06 eV, as in HSE06. The coupling narrows r²SCAN's least direct gap by 0.26 eV, to 3.01 eV, which the shift makes 3.80 eV. It narrows r²SCAN's band gap by 0.26 eV, and the same change turns the 4.06 eV in HSE06 into 3.80 eV.", "All polarisations reach 1 per μm together, at 3.80 eV.", "Up to 11 eV, the mean ε₂, smoothed by 0.1 eV, has peaks of 5.8 at 5.9 eV and 5.7 at 8.8 eV.", "Without the coupling, by the same functional and shift, absorption would reach 1 per μm at 4.06 eV, which is at its band gap of 4.06 eV; the spread between polarisations would be 0.39 eV; the index at 589 nm would be 2.20; the Abbe number would be 20.6; a film's efficiency would be 0.0%.", "The remaining notes are on the crystal's structure and ground state.", "The ground state's band edges weren't searched for again with spin–orbit coupling, so its gap with that may be too wide.", "Without spin–orbit coupling, a wide gap in r²SCAN of an oxide of Bi is typically within about 10% of the measured edge of absorption."]}, "run_times": {"this_property": ["r²SCAN single point (48 atoms, 12 k-points): 28 s on 4 vCPUs (AMD EPYC).", "HSE06 single point with band energies (48 atoms, 8 k-points, bands at 6 k-points): 55 s on 32 vCPUs (AMD EPYC).", "r²SCAN+SOC single point with band energies (48 atoms, 12 k-points, with a search for the band edges over many further k-points): 60 s on 16 vCPUs (AMD EPYC).", "r²SCAN+SOC single point with independent-particle optics (48 atoms, 20 k-points, 160-point k-mesh for the optics, 788 bands): 18 min on 16 vCPUs (AMD EPYC).", "r²SCAN single point with independent-particle optics, 2 runs (48 atoms, 394 bands): 91 s (24 k-points, 12-point k-mesh for the optics, k·p interpolation between the k-points) and 2.1 min (20 k-points, 160-point k-mesh for the optics) on 16 vCPUs (AMD EPYC).", "Together these used 6.6 vCPU-hours."]}}